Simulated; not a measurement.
{"formula": "La2Pd2SbP", "space_group": "P-6m2", "property": "band gap", "method": {"name": "HSE06, without phonons or spin–orbit coupling, but for the values that name the coupling", "program": "dft", "known_error": "In our tests HSE06 closed several narrow gaps, of up to 0.3 eV, and an optical one of 0.75 eV. A zero can also be false where the real crystal has a lower symmetry."}, "values": {"band_gap_eV": 0.0, "band_gap_with_spin_orbit_eV": 0.0}, "structure": {"cell": {"a": 4.467, "c": 8.14}, "sites": [["La", "2g", 0, 0, 0.236], ["Pd", "1c", "1/3", "2/3", 0], ["Pd", "1f", "2/3", "1/3", 0.5], ["Sb", "1d", "1/3", "2/3", 0.5], ["P", "1e", "2/3", "1/3", 0]], "relaxed_in": "r²SCAN", "starting_structure": "a calculated one from the Open Quantum Materials Database"}, "ground_state": {"method": "r²SCAN", "program": "dft", "energy_above_hull_meV_per_atom": 48, "band_gap_eV": 0.0, "band_gap_with_spin_orbit_eV": 0.0, "magnetic_order": "none"}, "notes_on_the_results": {"notes": ["The valence and conduction bands overlap, by at least 0.56 eV.", "When HSE06 is made self-consistent with spin–orbit coupling, any gap is still under 0.05 eV."]}, "run_times": {"this_property": ["HSE06 single point with band energies (6 atoms, 144 k-points, bands at 3 k-points): 28 s on 16 vCPUs (AMD EPYC).", "HSE06+SOC single point (6 atoms, 144 k-points): 2.0 min on 16 vCPUs (AMD EPYC).", "Together these used 40 vCPU-minutes."]}}